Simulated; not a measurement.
{"step": "Al(CH3CH(CH2)CH3)F2* → Al(CH3CH(CH2)CH3)F* + F*", "abbreviations": {"CH3CH(CH2)CH3": "isobutyl, C4H9"}, "face": "Ni₂Al₃(10-11)", "about": "Part of a network of reactions for the thermal atomic layer deposition of Ni2Al3 on itself. The slab was cut from the crystal at rev-vdW-DF2's lattice (a = 4.023, c = 4.895 Å), and is 8.5 Å thick, with its lowest 56% of atoms held and Al outermost. In rev-vdW-DF2 it had the lowest surface energy of 27 endings of 9 low-index faces that aren't polar, each in its smallest cell, at chemical potentials midway between those of the film's equilibria with its two neighbouring solids. In rev-vdW-DF2's tests of this slab with Cl, CO and an adatom, a finer k-mesh than the energies' moved an energy of adsorption by up to 0.01 eV (0.9%), a wider cell (where the site was the same) by 0.01 eV (0.9%), and more held layers by 0.04 eV (2.9%), where the percentages are of those energies' mean size.", "method": "Plane-wave PAW DFT in our DFT code. rev-vdW-DF2 made the structures and vibrations, from starts that learned potentials proposed, and r²SCAN+rVV10, optB88-vdW and RPBE are single points on those structures. optB88-vdW is close kin to rev-vdW-DF2, so their agreement shows little, and RPBE has no dispersion, so it binds large fragments too weakly. A star marks what is adsorbed. Each fragment is alone in its cell on a clean face, where a film that grows is crowded and rough. Energies are electronic, with no zero-point energy unless they say so. The slab is Al60Ni30, with its lowest 50 atoms held, in a cell of 1.21 nm² by 27.5 Å, with a dipole correction. Its k-mesh is 2×2 shifted for structures and 3×3 for energies, which are extrapolated from a Gaussian smearing of 0.2 eV. Each energy had a search for lower electronic states. rev-vdW-DF2's also tested for a magnet, and the other methods have spin only where it found one. Wavenumbers are with the slab held still, so by the reduced mass the stretch of a bond to one of its atoms is too low, by up to about half where that atom is much the lighter. Reactants and products are each at their lowest found, and apart, from runs that aren't among those timed here. Free molecules and solids were relaxed in rev-vdW-DF2 too, in cells and meshes of their own, and each method has one cutoff for them and the slab. Atoms count as bonded within 1.22 times the sum of their covalent radii plus 0.1 Å, and hollows of different stacking aren't told apart.", "search": "The learned potential PET-MAD began 18 scans and 40 guesses with the bonds half made, and refined the lowest, which it also tried at 24 other places. Another learned potential climbed from 32 copies of the lowest tops. DFT tried 4 of the lowest paths, and a lower one may exist. Moves between sites and conformers are taken to be faster than the step. One calculator jumped between all these structures, which is the likely cause of any warning on its trajectory's energy.", "known_errors": ["Against 15 barriers of small molecules on Ru, Rh, Ir and NiAl, derived from measurements (three are those of functionals that match molecular beams, one of them RPBE), the mean absolute error was 0.41 eV (46% of the mean size) in rev-vdW-DF2, 0.50 (55%) in r²SCAN+rVV10, 0.35 (39%) in optB88-vdW and 0.16 (18%) in RPBE. On average rev-vdW-DF2 put the 7 from the gas 0.56 eV (77%) too low, the 5 splittings on the surface 0.29 eV (31%) too low and the 3 recombinations 0.28 eV (22%) too high. In rev-vdW-DF2, 29 differences between them of over 0.2 eV (0.87 on average) were 58% off, and 86% had the right sign. So rev-vdW-DF2 missed our pass mark (0.2 eV and 25%, with differences under 50% off and 85% right in sign). RPBE met it. Trends between faces are barely tested. No measured case had a halogen, a precursor or a large ligand, or was on Mo or a silicide.", "In all 26 whole reactions that were checked against tabulated enthalpies (of metal halides, carbonyls and RuO₄), all four methods put the way from the gaseous precursor to the film too far uphill, by a mean 1.6 to 1.9 eV a molecule (47% to 57% of the mean size). Their spread doesn't show this error, and how it's shared among the steps is unknown.", "A random 162 steps were searched again on PET-MAD alone, about three times as hard and from another seed. In rev-vdW-DF2 its top was over 0.1 eV lower (about 14% of a typical barrier) in 24, and that much higher in 11. Only 10 of the lower ones were converged saddles that lead to the products, and those were at most 0.5 eV lower.", "As a test of the program alone, VASP made r²SCAN+rVV10 single points on the same structures for 1099 steps of smaller fragments without spin. Its barriers differed from our DFT code's by a mean 0.004 eV (0.6% of their mean size), and by at most 0.03."], "outcome": "The top is a saddle that was converged on DFT's forces, with a negative curvature along its mode. DFT relaxations from its two sides gave the structures before and after it. Those could stop at 0.05 eV/Å, so either may be a shelf and no true minimum.", "top_above_the_reactants_eV": {"r²SCAN+rVV10": 0.74, "optB88-vdW": 0.73, "RPBE": 0.68}, "top_above_the_free_molecule_eV": {"r²SCAN+rVV10": -1.94, "optB88-vdW": -1.86, "RPBE": -0.98, "signs": "agree"}, "reaction_energy_eV": {"rev-vdW-DF2": 0.37, "r²SCAN+rVV10": 0.35, "optB88-vdW": 0.42, "RPBE": 0.36, "range": "0.07 eV, 19% of their mean size (0.07 eV without RPBE)", "signs": "agree"}, "rates": {"about": "By transition-state theory, at kT/h over the highest in free energy of the top and the two sides, with no tunnelling, diffusion or count of equivalent paths. Where two fragments meet, a constant is per site, and is to be multiplied by both coverages. The adsorbate's atoms vibrate harmonically on a rigid slab, with imaginary modes and those under 50 cm⁻¹ raised to that, which understates the entropy of what is loosely bound.", "°C": [200, 300, 400], "forward": {"rev-vdW-DF2_zero_point_change_to_the_top_eV": -0.03, "rev-vdW-DF2_prefactor_over_the_top_at_300_°C_per_s": "1.4e+13", "log10_rate_constant_per_s": {"rev-vdW-DF2": [6.0, 7.3, 8.2], "r²SCAN+rVV10": [5.5, 6.9, 7.9], "optB88-vdW": [5.7, 7.0, 8.0], "RPBE": [6.2, 7.5, 8.3], "range": [0.7, 0.6, 0.4], "range_without_RPBE": [0.5, 0.4, 0.3]}}, "backward": {"rev-vdW-DF2_zero_point_change_to_the_top_eV": 0.0, "rev-vdW-DF2_prefactor_over_the_top_at_300_°C_per_s": "5.6e+12", "log10_rate_constant_per_s": {"rev-vdW-DF2": [9.2, 9.8, 10.3], "r²SCAN+rVV10": [8.6, 9.4, 9.9], "optB88-vdW": [9.5, 10.1, 10.5], "RPBE": [9.4, 10.0, 10.4], "range": [0.9, 0.7, 0.6], "range_without_RPBE": [0.9, 0.7, 0.6]}}, "from_the_gas": {"about": "Of an ideal gas that is trapped at every collision, and then either leaves or takes this step, on 15 sites a nm².", "collisions_per_site_and_s_at_10_Pa": [7300.0, 6600.0, 6100.0], "log10_chance_per_collision": {"rev-vdW-DF2": [0.0, 0.0, 0.0], "r²SCAN+rVV10": [0.0, 0.0, 0.0], "optB88-vdW": [0.0, 0.0, 0.0], "RPBE": [0.0, 0.0, 0.0], "range": [0.0, 0.0, 0.0], "range_without_RPBE": [0.0, 0.0, 0.0]}}}, "in_rev-vdW-DF2": {"apart": {"Al(CH3CH(CH2)CH3)F2*": "Al to 2 Al; F to 1 Al (×2)", "Al(CH3CH(CH2)CH3)F*": "Al to 4 Al; F to 1 Al", "F*": "F to 2 Al"}, "along_the_path": {"before": {"eV_against_the_top_on_the_structures_mesh": -0.46, "parting_Al1–F15_Å": 1.87, "bonded": "Al to 3 Al; F to 1 Al (×2)"}, "top": {"eV_against_the_top_on_the_structures_mesh": 0.0, "parting_Al1–F15_Å": 3.02, "bonded": "Al to 2 Al; F to 1 Al (×2)"}, "after": {"eV_against_the_top_on_the_structures_mesh": -0.17, "parting_Al1–F15_Å": 4.51, "bonded": "Al to 4 Al; F to 1 Al (×2)"}}, "at_the_top": {"bonds_to_the_slab_Å": {"Al1–Al(s)": [2.51, 2.93], "F15–Al(s)": [1.73], "F16–Al(s)": [1.89]}, "own_bonds_Å": {"Al1–C2": 1.98, "C2–C5": 1.54, "C5–C7": 1.53, "C5–C11": 1.53, "Al1–F16": 1.85}, "bader_charge_e": -1.58, "bader_charges_e": {"Al1": 1.03, "C2": -0.68, "C5": 0.09, "C7": 0.02, "C11": 0.01, "F15": -0.92, "F16": -0.98}, "work_function_eV": {"clean": 3.87, "with_it": 3.8}, "largest_move_of_a_slab_atom_Å": 0.36, "wavenumbers_cm-1": "48i 29 36 50 87 97 109 122 148 183 206 234 264 333 341 365 444 489 509 608 645 786 894 938 944 991 999 1152 1157 1178 1286 1311 1344 1361 1389 1417 1431 1435 1451 2862 2880 2896 2911 2954 2966 2972 3002 3005", "structure_Å": "Al1 0.00 0.00 2.28; C2 0.41 0.29 4.19; H3 0.93 -0.61 4.57; H4 -0.56 0.33 4.72; C5 1.23 1.56 4.50; H6 1.33 1.65 5.60; C7 2.65 1.46 3.92; H8 3.25 2.35 4.17; H9 2.61 1.40 2.81; H10 3.18 0.57 4.28; C11 0.53 2.82 4.00; H12 0.45 2.81 2.89; H13 1.08 3.73 4.28; H14 -0.49 2.90 4.40; F15 -2.99 -0.27 1.93; F16 0.10 -1.82 1.94; Al(s) -0.48 0.85 -0.04; Al(s) 0.35 -1.89 0.07; Al(s) -3.09 0.03 0.23"}}, "notes": ["No barrier was sought between the gas and its adsorbed state."], "run_times": ["a search for a fragment's poses with the learned potential PET-MAD (106 atoms): 785 s on 16 vCPUs (AMD EPYC).", "a search for a step's saddles with the learned potential PET-MAD (106 atoms): 1,968 s on 16 vCPUs (Intel Xeon).", "rev-vdW-DF2 search for a saddle and its ends in our DFT code, with the learned potential PET-MAD choosing the steps, 2 runs (106 atoms): 208 to 939 s each on 16 vCPUs (AMD EPYC).", "rev-vdW-DF2 relaxation of a slab in our DFT code (90 atoms): 31 s on 16 vCPUs (AMD EPYC).", "rev-vdW-DF2 single point on a slab in our DFT code, with a search for lower electronic states, 3 runs (90 to 106 atoms): 22 to 587 s each on 16 vCPUs (AMD EPYC, Intel Xeon).", "r²SCAN+rVV10 single point on a slab in our DFT code, with a search for lower electronic states, 2 runs (90 to 106 atoms): 209 to 217 s each on 16 vCPUs (AMD EPYC, Intel Xeon).", "optB88-vdW single point on a slab in our DFT code, with a search for lower electronic states, 2 runs (90 to 106 atoms): 101 to 123 s each on 16 vCPUs (Intel Xeon).", "RPBE single point on a slab in our DFT code, with a search for lower electronic states, 2 runs (90 to 106 atoms): 109 to 205 s each on 16 vCPUs (Intel Xeon).", "searches for saddles and their ends with a learned potential, and not DFT (106 atoms): 10 s on one shared H100.", "rev-vdW-DF2 force constants of an adsorbate by finite differences in our DFT code, 3 runs (106 atoms): 383 to 1,296 s each on 16 vCPUs (AMD EPYC, Intel Xeon)."]}